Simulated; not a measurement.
{"formula": "BaSb2F12", "space_group": "P-1", "property": "point defect", "of": {"defect": "Co on Sb's site"}, "method": {"name": "r²SCAN+rVV10 supercell at one k-point, searched from several starting structures in PBEsol, corrected for its size, and set against HSE06's band edges", "program": "VASP 6.6.1, with our DFT code for the band edges and the permittivity, and pydefect 0.10.1 for the correction", "known_error": "Twenty-nine levels of Ti to Cu, nearly all in tetrahedral semiconductors, were 0.2 eV from measured ones on average, but both in gaps of over 3.5 eV were 0.8 too high; formation energies were 0.5 eV off for Schottky and Frenkel pairs, nearly all in halides, and a like calculation of neutral oxygen vacancies was 0.8 eV off."}, "notes": ["Charges from +2 to −4 were calculated, in a supercell of 60 atoms whose images lie 9.8 Å apart. There, at one mean-value k-point, away from Γ, VASP relaxed 35 defect structures with PBEsol, and then, with r²SCAN+rVV10, the best at each charge that the defect held. A relaxation stops, often at its first step in the second functional, once it is predicted to gain under 4 meV more in the first or 8 meV in the second, and that gain is counted. One that runs out of steps may have up to 50 meV left. The size correction (after Kumagai and Oba) uses a static permittivity of 5.1 to 6.2 by axis.", "Only the nearest neighbours are listed, so longer bonds may be left out.", "The remaining notes are on the crystal's structure and ground state.", "The gap of a halide in r²SCAN+rVV10 is typically 25 to 35% too narrow, by our tests."], "caution": "Some of these results are doubtful; see the notes after them.", "structure": {"cell": {"a": 4.916, "b": 4.924, "c": 8.864, "alpha": 101.96, "beta": 91.98, "gamma": 96.94}, "sites": [["Ba", "1a", 0, 0, 0], ["Sb", "2i", 0.4023, 0.3105, 0.7181], ["F", "2i", 0.1253, 0.4637, 0.8501], ["F", "2i", 0.1724, 0.9657, 0.7027], ["F", "2i", 0.2405, 0.4017, 0.547], ["F", "2i", 0.3116, 0.8524, 0.3812], ["F", "2i", 0.3781, 0.336, 0.2176], ["F", "2i", 0.4593, 0.7797, 0.092]], "relaxed_in": "r²SCAN+rVV10", "starting_structure": "a calculated one from the Materials Project"}, "values": {"stable_charges": null, "transition_levels": null}, "ground_state": {"method": "r²SCAN+rVV10", "program": "our DFT code", "energy_above_hull_meV_per_atom": 0, "magnetic_order": "none"}, "notes_on_the_results": {"notes": ["The band edges are HSE06's, by our DFT code, 7.4 eV apart. Aligned by the mean electrostatic potential, HSE06's valence-band top lies 1.13 eV below r²SCAN+rVV10's, and its conduction-band bottom 0.51 eV above r²SCAN+rVV10's, whose gap is 5.75 eV with the supercell's settings. These values leave out spin–orbit coupling, which hardly changes the ground state's gap. Unless it is said below, a deep level stays put while those edges move, so its depth changes by that edge's shift.", "The defect's levels aren't settled, since at a charge of +2 a run didn't finish or didn't settle, and at a charge of −4 the whole cell rearranged. Started from the same rearrangement, the perfect supercell gains nothing that matters in PBEsol, so the rearrangement is the defect's own, and reaches too far for this cell.", "The study goes on without counting those runs of the defect, so none of the numbers below is settled. That leaves no calculated state at a charge of +2, though one there may be stable. It may lie far lower, so any formation energy below may be far too high, and any charge beyond those that were calculated is a guess. As the Fermi level rises through the gap, the defect's charge goes from +1 to 0, then −1, then −2. (+1/0) lies 1.31 eV above the valence-band top and 6.08 eV below the conduction-band bottom. (0/−1) lies 3.53 eV above the valence-band top and 3.86 eV below the conduction-band bottom. (−1/−2) lies 5.74 eV above the valence-band top and 1.65 eV below the conduction-band bottom.", "At a charge of −2, with four unpaired electrons and 81% of the atoms' spin on one Co, it has 6 F at 1.75 to 2.06 Å, where Sb had 6 F at 1.85 to 1.95 Å, and one F atom has moved 0.8 Å off its site. At a charge of −1, with one unpaired electron and 85% of the atoms' spin on one Co, it has 6 F at 1.71 to 1.86 Å, where Sb had 6 F at 1.85 to 1.95 Å, and lies 0.3 Å off the site. At a charge of 0, with two unpaired electrons and 74% of the atoms' spin on one Co, it has 6 F at 1.69 to 1.81 Å, where Sb had 6 F at 1.85 to 1.95 Å. At a charge of +1, with three unpaired electrons and 58% of the atoms' spin on one Co, it has 6 F at 1.70 to 1.78 Å, where Sb had 6 F at 1.85 to 1.95 Å.", "Formation energy, not settled: 1.42 eV with the Fermi level in mid-gap (0.28 eV at the valence-band top and −3.92 eV at the conduction-band bottom), under the conditions of growth that favour the defect most, with chemical potentials, counted from the elements at 0 K, of −5.42 eV for Co and −9.88 eV for Sb, in equilibrium with F₂ gas at 1000 K and 1 bar, solid CoF₃ and solid BaCoF₅ (structure by analogy). Where the energy is below zero, the defect would form until it had moved the Fermi level.", "At a charge of 0 the defect can capture an electron from the conduction-band bottom, which frees 3.86 eV. Its luminescence isn't settled, since its levels aren't, so these numbers are only for information. The atoms then move, by 4.1 amu^½ Å in mass-weighted distance, and give 0.99 eV to phonons, so the emission peaks at 2.87 eV. Of that relaxation, 0.56 eV is the correction for the cell's size, mostly for the ions' polarisation beyond it. The motion and its forces are only those within the cell. By the forces that set off that motion, the phonons' mean energy is 54 meV, and so the Huang–Rhys factor is 18. That makes the band 0.55 eV wide at half its height in the cold, and 0.62 eV at 300 K. The two states' parabolas cross 2.1 eV up, which is the classical barrier to capture without light. Any error in HSE06's gap passes into these energies.", "At a charge of −4 at least one starting structure didn't settle, or rearranged the whole cell, and is left out. Where Co has a partly filled d or f shell, its levels are less sure, since r²SCAN misplaces such a shell.", "These further numbers aren't settled. Another state at a charge of −4 isn't counted, since the whole cell rearranged. If it is counted, then by r²SCAN+rVV10's own states, at +1, 0, −1, −2, −3 and −4, (−2/−4) lies 0.93 eV below the conduction-band bottom.", "The remaining notes are on the crystal's structure and ground state.", "The crystal's relaxation began in space group P1 with 15 atoms in the primitive cell, and ended within 0.03 Å of the higher symmetry of space group P-1."]}, "run_times": {"this_property": ["Our DFT code, r²SCAN single point (15 atoms, 48 k-points): 14 s on 4 vCPUs (AMD EPYC).", "Our DFT code, r²SCAN single point (15 atoms, 192 k-points): 14 s on 16 vCPUs (AMD EPYC).", "Our DFT code, r²SCAN single point with band energies, 2 runs (15 atoms): 9 s (96 k-points, bands at 4 k-points) and 17 s (48 k-points, bands at 184 k-points) on 16 vCPUs (AMD EPYC).", "Our DFT code, r²SCAN single point with band energies (15 atoms, 48 k-points, bands at 37 k-points): 22 s on 4 vCPUs (AMD EPYC).", "Our DFT code, HSE06 single point with band energies (15 atoms, 24 k-points, bands at 3 k-points): 69 s on 16 vCPUs (AMD EPYC).", "Our DFT code, r²SCAN DFPT Γ-point phonons, permittivity and Born charges with their ground state (15 atoms, 48 k-points, further k-points of its own for the field's response): 32 s on 16 vCPUs (AMD EPYC).", "pydefect, finite-size charge corrections, 40 runs: 2 to 3 s each on 4 vCPUs, summing to 1.8 min.", "Its runs, timed or not, include those on the perfect crystal, and any on an element, but not those behind its hull of competing phases."]}}